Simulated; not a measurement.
{"formula": "Mg3HgCl8", "space_group": "R-3m", "property": "band gap", "method": {"name": "HSE06, without phonons or spin–orbit coupling, but for the values that name the coupling", "program": "dft", "known_error": "In our tests on 150 semiconductors to which it gave 1 to 4 eV, HSE06 missed the measured gap by 0.3 eV on average, and was up to about 1 eV too narrow in ionic ones."}, "notes": ["The change that spin–orbit coupling makes to the gap is from HSE06 made self-consistent with it.", "Coordinates of k are in the reciprocal axes of the conventional cell."], "values": {"band_gap_eV": 3.78, "gap_type": "indirect, but nearly direct", "valence_top_at": "zone-boundary point k = (0, 0.5, 1)", "conduction_bottom_at": "Γ", "least_direct_gap_eV": 3.8, "least_direct_gap_at": "Γ", "band_gap_with_spin_orbit_eV": 3.75, "gap_type_with_spin_orbit": "direct, or nearly so", "least_direct_gap_with_spin_orbit_eV": 3.75}, "structure": {"cell": {"a": 7.403, "c": 17.526}, "sites": [["Mg", "9d", 0.5, 0, 0.5], ["Hg", "3b", 0, 0, 0.5], ["Cl", "6c", 0, 0, 0.2446], ["Cl", "18h", 0.1576, 0.8424, 0.0867]], "relaxed_in": "r²SCAN+rVV10", "starting_structure": "a calculated one from the Alexandria database"}, "ground_state": {"method": "r²SCAN+rVV10", "program": "dft", "energy_above_hull_meV_per_atom": 22, "band_gap_eV": 2.89, "band_gap_with_spin_orbit_eV": 2.86, "magnetic_order": "none"}, "notes_on_the_results": {"notes": ["The remaining notes are on the crystal's structure and ground state.", "The crystal's relaxation began in space group C2/m with 12 atoms in the primitive cell, and ended within 0.03 Å of the higher symmetry of space group R-3m."]}, "run_times": {"this_property": ["HSE06 single point with band energies (12 atoms, 36 k-points, bands at 5 k-points): 36 s on 16 vCPUs (Intel Xeon).", "HSE06 single point (12 atoms, 16 k-points): 14 s on 16 vCPUs (Intel Xeon).", "HSE06+SOC single point (12 atoms, 16 k-points): 60 s on 16 vCPUs (Intel Xeon).", "Together these used 29 vCPU-minutes."]}}